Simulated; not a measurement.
{"formula": "Ta5Si3", "space_group": "I4/mcm", "property": "Raman spectrum", "method": {"name": "harmonic modes at Γ, from force constants by perturbation theory in r²SCAN", "program": "The DFT code, with our own scripts for the modes and their symmetries", "known_error": "In our tests on 8 metals, half of 23 measured Raman lines were met within 2.1%, but three were 13 to 15% off."}, "notes": ["The lines' areas aren't calculated.", "The k-points can move a metal's low modes far: in our tests a denser mesh raised one by half in one metal, and made a large imaginary one real in another.", "The values leave out spin–orbit coupling."], "caution": "Some of these results are doubtful; see the notes after them.", "structure": {"cell": {"a": 6.528, "c": 11.856}, "sites": [["Ta", "4c", 0, 0, 0], ["Ta", "16l", 0.1651, 0.6651, 0.1498], ["Si", "4a", 0, 0, 0.25], ["Si", "8h", 0.3704, 0.8704, 0]], "relaxed_in": "r²SCAN", "starting_structure": "a measured one from the Crystallography Open Database"}, "values": {"lines_allowed_by_symmetry": 13, "strongest_line_cm-1": null, "strongest_line_percent_of_area": null, "strongest_line_efficiency_1e-9_per_cm_per_sr": null, "total_efficiency_1e-9_per_cm_per_sr": null, "lines": [{"frequency_cm-1": 116, "symmetry": "Eg", "kinetic_energy_and_motion": "Ta 96%"}, {"frequency_cm-1": 127, "symmetry": "Eg", "kinetic_energy_and_motion": "Ta 99%"}, {"frequency_cm-1": 138, "symmetry": "A1g", "kinetic_energy_and_motion": "Ta 98%"}, {"frequency_cm-1": 141, "symmetry": "B1g", "kinetic_energy_and_motion": "Ta 99%"}, {"frequency_cm-1": 143, "symmetry": "B2g", "kinetic_energy_and_motion": "Ta 99%"}, {"frequency_cm-1": 173, "symmetry": "B2g", "kinetic_energy_and_motion": "Ta 99%"}, {"frequency_cm-1": 174, "symmetry": "Eg", "kinetic_energy_and_motion": "Ta 98%"}, {"frequency_cm-1": 177, "symmetry": "A1g", "kinetic_energy_and_motion": "Ta 100%"}, {"frequency_cm-1": 359, "symmetry": "Eg", "kinetic_energy_and_motion": "Si 97%"}, {"frequency_cm-1": 373, "symmetry": "Eg", "kinetic_energy_and_motion": "Si 96%"}, {"frequency_cm-1": 409, "symmetry": "B1g", "kinetic_energy_and_motion": "Si 99%"}, {"frequency_cm-1": 479, "symmetry": "A1g", "kinetic_energy_and_motion": "Si 98%; stretches Si–Si"}, {"frequency_cm-1": 490, "symmetry": "B2g", "kinetic_energy_and_motion": "Si 99%; stretches Si–Si"}], "optical_modes_by_where_symmetry_allows_them": {"Raman": "3A1g + 2B1g + 3B2g + 5Eg", "infrared": "4A2u + 7Eu", "neither Raman nor infrared": "2A1u + 3A2g + 3B1u + B2u"}}, "ground_state": {"method": "r²SCAN", "program": "dft", "energy_above_hull_meV_per_atom": 0, "magnetic_order": "none"}, "notes_on_the_results": {"notes": ["In r²SCAN the crystal has no gap, so any laser would be in resonance.", "A separate calculation of its harmonic spectrum, by frozen waves, found no imaginary mode at its own wavevectors.", "The remaining notes are on the crystal's structure and ground state.", "Learned potentials relaxed some other structures of this formula and put them higher, and DFT didn't calculate them, so one may still be lower."]}, "run_times": {"this_property": ["r²SCAN DFPT Γ-point phonons with their ground state (16 atoms, 432 k-points): 15 min on 16 vCPUs (AMD EPYC)."]}}